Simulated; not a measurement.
{"formula": "BaCa2Ga2", "space_group": "C2/m", "property": "electric field gradients and quadrupole couplings", "method": {"name": "r²SCAN", "program": "dft", "known_error": "These runs use the DFT code's usual PAW data, as the ground state did."}, "notes": ["The gradients are for atoms at rest. Vzz is the tensor's principal value of largest size. A coupling is the size of eQVzz/h, for the isotope's tabulated quadrupole moment Q (Stone, IAEA, INDC(NDS)-0833, 2021)."], "caution": "Some of these results are doubtful; see the notes after them.", "values": {"sites": {"Ba": {"Vzz_1e21_V_per_m2": -11.7, "asymmetry": 0.58, "isotope": "137Ba", "quadrupole_coupling_size_MHz": 66.6, "highest_NQR_line_MHz": 35.1}, "Ca": {"Vzz_1e21_V_per_m2": 2.24, "asymmetry": 0.55, "isotope": "43Ca", "quadrupole_coupling_size_MHz": 2.21, "highest_NQR_line_MHz": 0.458}, "Ga": {"Vzz_1e21_V_per_m2": 4.34, "asymmetry": 0.19, "Vzz_axis": "along a", "isotope": "69Ga", "quadrupole_coupling_size_MHz": 17.9, "highest_NQR_line_MHz": 9.02}}}, "structure": {"cell": {"a": 12.949, "b": 4.459, "c": 6.077, "beta": 101.65}, "sites": [["Ba", "2a", 0, 0, 0], ["Ca", "4i", 0.3425, 0, 0.413], ["Ga", "4i", 0.267, 0, 0.8931]], "relaxed_in": "r²SCAN", "starting_structure": "a calculated one from the Alexandria database"}, "ground_state": {"method": "r²SCAN", "program": "dft", "energy_above_hull_meV_per_atom": 60, "magnetic_order": "ferromagnetic", "kind_of_order_is_decided_in_this_method": false}, "notes_on_the_results": {"notes": ["By Löwdin's projections in the DFT code, Ga's p orbital along the axis of Vzz holds 0.84 electrons, and the two across it 0.87 each on average. These counts move charge from anions to cations, so they compare only between sites with like neighbours, and to about 0.03 electron. In our tests an imbalance of under 0.2 electron followed the gradient poorly.", "At Ba and Ca, a coarser mesh of k-points may change the gradient by up to a quarter, or by 0.04 × 10²¹ V/m² where it is small.", "The remaining notes are on the crystal's structure and ground state.", "The magnetic order is undecided, since no order with opposed spins was tried. DFT often gives a metal weak moments that the real one lacks, so this one's may not be real."]}, "run_times": {"this_property": ["r²SCAN single point with electric field gradients (5 atoms, 2,592 k-points, spin-polarised): 89 s on 16 vCPUs (Intel Xeon).", "r²SCAN single point with electric field gradients on a coarser k-mesh as a check (5 atoms, 1,200 k-points, spin-polarised): 72 s on 16 vCPUs (Intel Xeon).", "r²SCAN single point, 2 runs (5 atoms, 576 k-points, spin-polarised): 52 to 70 s each on 16 vCPUs (AMD EPYC).", "Together these used 75 vCPU-minutes."]}}